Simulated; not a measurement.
{"material": "amorphous SiO₂/largely crystalline HfO₂ with an oxide layer of 50% Al and 50% Mg, at 3.6×10¹⁴ cations/cm²", "family": "thinner and thicker dipole layers between amorphous silica and largely crystalline hafnia", "design": {"dopant": "Mg", "codopant": "Al", "share": 50, "cations": 4}, "added_cations_1e14_per_cm2": {"Al": 1.81, "Mg": 1.81}, "method": "Learned potentials made this structure. NEP89 quenched the two films, and PET-MAD relaxed them, and then, with every mass set to 25 u, melted the middle of the stack at 5000 K, held it at 3200 K for 4.5 ps, cooled it to 1400 K in 9 ps and then to 100 K, and relaxed it. r²SCAN at 500 eV (PAW, Γ point, dipole correction) then relaxed it for up to 12 steps, towards 0.12 eV/Å. Atoms tagged 0 stayed where the potentials put them, and those tagged 2 moved as one body. The undoped stacks' and crystalline oxides' values were calculated beforehand in the DFT code, with the same PAW files. A threshold shift is the vacuum step of a blank, which is the same stack with a layer of HfO₂, less this stack's. The blank's layer has as many cations as this one. What HSE06 adds to the blank is taken from a blank with eight. No cell was tested for whether bonds still join the silica to the hafnia.", "check_against_measurements": "At this dose the method failed its check. With La, Al and Y, mean shifts from the blank were 0.165 V off, where predicting no shift gives 0.166, though the three came out in the measured order. From the stack with no layer, which wasn't the check's zero, they were 0.05 V off. The measured values were interpolated or scaled from other doses, and the other elements and quantities are unchecked at this one. Measured with Al alone, in other stacks: +40 mV for each 10¹⁴/cm² (Suarez-Segovia et al., IEEE Electron Device Letters), and +0.12 V for 0.56 nm of its oxide (Zheng et al., IEEE Transactions on Electron Devices, 2022). Measured with Mg alone, in other stacks: −0.2 V (Ritzenthaler et al., ICICDT 2015) and −0.5 V (Sato et al., VLSI Symposium 2008), both at unknown doses.", "limits": "There is no silicon channel, gate metal or fixed charge, and the layer was put at the interface by hand. The potentials have no explicit long-range electrostatics. PET-MAD's energies favour large dipoles more than r²SCAN's do, so it probably exaggerates differences between layers. The slab's free faces can set its gap. The melt's height is fixed by an assumed volume for each oxide, which the added thickness mostly repeats.", "note": "This is one small glass. Its step scatters from glass to glass by 0.6 to 1.2 V, depending on the layer, so only the mean of many is a prediction. A state's shares are as the DFT code divides it among the atoms, and another division would give other shares.", "zero_of_the_shifts": "The blank only adds HfO₂ to HfO₂, which should shift nothing, yet its vacuum step lies 0.21 ± 0.05 V from that of the stack with no layer, for an unknown cause. So the zero of these shifts is unsure by about that much, and those from the blank were mostly more negative than the measured ones. This layer's mean shift is negative from the blank and positive from the stack with no layer, so the calculation doesn't show which way it moves a threshold.", "threshold_shift_of_all_cells_V": {"mean": -0.054, "standard_error": 0.075, "cells": 126, "mean_from_the_stack_with_no_layer": 0.156}, "r2SCAN": {"vacuum_step_hafnia_less_silica_eV": -2.228, "slab_gap_eV": 2.831, "highest_filled_state_shares": {"Si": 0.04, "O": 0.93, "Hf": 0.01, "Al": 0.0, "Mg": 0.01}, "lowest_empty_state_shares": {"Si": 0.0, "O": 0.39, "Hf": 0.61, "Al": 0.0, "Mg": 0.0}, "threshold_shift_V": 1.297, "largest_force_left_eV_per_angstrom": 0.07, "dopants": {"Al": {"effective_coordination_number": 4.82, "oxygen_bond_angstrom": 1.851, "share_of_its_oxygens_on_Si": 0.2, "share_of_its_oxygens_on_Hf": 0.9}, "Mg": {"effective_coordination_number": 3.35, "oxygen_bond_angstrom": 1.997, "share_of_its_oxygens_on_Si": 0.86, "share_of_its_oxygens_on_Hf": 0.43}}, "Si_O_Si_bridges": 42, "oxygens_on_one_Si": 12, "O_O_bonds": 0}, "structure_from_the_learned_potentials": {"cell_angstrom": [10.5, 10.5, 27.0], "elements": "Si O Si O O Si Si O Si O O O O Si O Si O O O O Si O Si O O Si Si Si O O O O Si O O Si O O O Si O O O Si O Si O O O O O O O Si Si O O O O O O O Si Si Si O Si O O Si O O O Hf O O O Hf Hf O Hf O O O O O O O O O O Hf O O O Hf O O O Hf O O O O O Hf O O O Hf O Hf O Hf Hf O Hf O O O O O Hf Hf O Hf Hf O O O Hf O Hf Hf O O Hf O O O Hf O Hf Hf Al Mg Al O O Mg O O O", "tags": "000011000110111111111010000111101010110101001101010011001110000000001100122111212212122122211111112122112221221221221211122211112212211221222111111111111", "positions_angstrom": [[4.75, 7.036, 8.524], [2.42, 5.132, 5.778], [0.911, 1.338, 6.043], [9.968, 1.146, 5.274], [5.8, 10.358, 11.458], [7.371, 5.674, 9.156], [4.015, 5.354, 6.155], [6.361, 6.863, 8.734], [9.177, 10.267, 5.707], [10.168, 8.13, 9.699], [3.969, 1.873, 11.554], [8.077, 5.046, 7.876], [10.405, 5.445, 12.47], [4.375, 0.425, 10.913], [6.52, 4.558, 10.021], [9.586, 8.771, 11.122], [2.62, 4.065, 10.339], [9.134, 7.771, 12.296], [4.54, 0.725, 9.304], [2.15, 8.666, 9.362], [1.482, 4.626, 9.311], [4.184, 5.686, 7.764], [3.004, 8.231, 10.681], [8.884, 2.545, 7.988], [4.571, 6.675, 5.367], [6.017, 2.934, 6.13], [1.333, 4.062, 6.371], [7.286, 0.439, 11.029], [2.325, 7.222, 11.744], [5.825, 3.867, 12.671], [3.412, 9.673, 11.29], [9.097, 10.41, 7.347], [9.535, 5.112, 11.123], [2.568, 8.235, 5.386], [1.665, 1.602, 10.663], [8.727, 3.839, 7.015], [0.187, 9.897, 11.572], [7.09, 1.138, 9.559], [7.56, 3.459, 5.926], [6.687, 4.698, 11.616], [10.188, 4.301, 6.378], [7.793, 1.431, 12.109], [1.618, 2.688, 5.537], [0.97, 7.788, 8.739], [1.4, 6.214, 8.942], [0.238, 0.971, 11.145], [4.386, 8.223, 7.463], [8.295, 4.407, 12.036], [6.209, 0.022, 7.382], [9.788, 0.937, 9.806], [0.701, 8.116, 7.205], [10.209, 9.089, 5.186], [0.025, 4.345, 10.072], [2.602, 2.753, 11.362], [6.171, 10.5, 5.752], [0.667, 1.459, 7.642], [8.584, 6.069, 10.185], [2.129, 3.422, 12.78], [4.24, 7.385, 10.005], [5.818, 1.536, 5.291], [7.659, 10.104, 5.177], [1.819, 3.884, 7.893], [4.148, 8.184, 5.841], [5.887, 1.155, 8.492], [1.2, 8.951, 5.9], [4.926, 4.071, 5.738], [9.696, 1.158, 8.233], [5.078, 9.391, 5.251], [8.073, 7.688, 18.176], [5.752, 1.716, 16.118], [1.77, 10.483, 5.912], [5.759, 2.565, 7.701], [2.711, 7.713, 18.135], [4.502, 2.507, 21.399], [0.501, 9.511, 19.811], [0.528, 6.311, 17.07], [8.08, 9.486, 10.886], [3.938, 9.762, 17.841], [7.167, 7.757, 20.296], [9.965, 1.027, 17.29], [4.504, 6.006, 21.398], [3.358, 0.758, 21.821], [9.238, 3.122, 14.453], [5.8, 7.756, 21.769], [7.724, 9.357, 16.196], [0.503, 6.009, 19.81], [5.752, 9.51, 19.812], [7.716, 0.727, 18.344], [0.548, 4.257, 21.766], [8.277, 2.507, 20.007], [8.28, 6.008, 20.006], [1.856, 6.0, 13.269], [2.716, 4.948, 17.503], [7.324, 2.418, 16.512], [5.612, 5.739, 16.592], [4.134, 6.207, 17.982], [8.543, 6.218, 16.003], [2.407, 0.628, 18.246], [8.608, 4.258, 21.818], [9.259, 5.893, 17.857], [5.749, 2.508, 19.812], [3.36, 7.758, 21.82], [3.617, 5.647, 14.084], [5.133, 8.039, 17.407], [0.498, 2.506, 19.808], [9.753, 2.506, 21.395], [3.357, 4.258, 21.823], [0.127, 9.214, 16.806], [5.799, 4.256, 21.768], [9.756, 9.506, 21.399], [5.176, 0.558, 17.112], [9.752, 6.006, 21.396], [0.551, 0.758, 21.768], [8.743, 2.471, 17.861], [1.916, 4.258, 20.295], [3.03, 9.508, 20.008], [1.498, 7.94, 16.345], [5.752, 6.007, 19.811], [1.419, 7.423, 14.487], [1.472, 2.72, 16.117], [7.571, 4.403, 18.104], [8.61, 0.759, 21.823], [4.504, 9.508, 21.397], [7.166, 0.758, 20.297], [6.396, 7.409, 14.359], [8.853, 9.693, 17.708], [6.831, 7.616, 16.301], [5.04, 3.153, 16.413], [3.027, 2.508, 20.01], [3.03, 6.006, 20.009], [0.696, 2.561, 14.028], [5.8, 0.759, 21.77], [1.916, 0.757, 20.294], [5.54, 5.561, 13.982], [7.094, 4.505, 14.83], [8.278, 9.508, 20.015], [1.918, 7.757, 20.294], [2.767, 9.586, 16.242], [8.609, 7.755, 21.822], [0.55, 7.759, 21.767], [7.166, 4.257, 20.294], [10.106, 4.034, 17.545], [9.144, 5.013, 14.278], [1.311, 0.725, 16.499], [1.19, 4.433, 16.619], [7.208, 8.003, 12.492], [6.498, 4.138, 16.552], [6.337, 6.22, 12.144], [0.662, 4.811, 14.846], [7.155, 2.391, 13.604], [1.064, 0.729, 14.558], [10.354, 1.938, 12.342], [5.958, 1.295, 14.624]]}, "structure_after_r2SCAN": {"cell_angstrom": [10.5, 10.5, 27.0], "elements": "Si O Si O O Si Si O Si O O O O Si O Si O O O O Si O Si O O Si Si Si O O O O Si O O Si O O O Si O O O Si O Si O O O O O O O Si Si O O O O O O O Si Si Si O Si O O Si O O O Hf O O O Hf Hf O Hf O O O O O O O O O O Hf O O O Hf O O O Hf O O O O O Hf O O O Hf O Hf O Hf Hf O Hf O O O O O Hf Hf O Hf Hf O O O Hf O Hf Hf O O Hf O O O Hf O Hf Hf Al Mg Al O O Mg O O O", "tags": "000011000110111111111010000111101010110101001101010011001110000000001100122111212212122122211111112122112221221221221211122211112212211221222111111111111", "positions_angstrom": [[4.75, 7.036, 8.524], [2.42, 5.132, 5.778], [0.911, 1.338, 6.043], [9.968, 1.146, 5.274], [5.854, 10.409, 11.477], [7.394, 5.697, 9.142], [4.015, 5.354, 6.155], [6.361, 6.863, 8.734], [9.177, 10.267, 5.707], [10.214, 8.171, 9.738], [4.043, 1.934, 11.529], [8.077, 5.046, 7.876], [10.533, 5.519, 12.337], [4.426, 0.466, 10.919], [6.571, 4.583, 10.03], [9.662, 8.822, 11.159], [2.696, 4.12, 10.27], [9.209, 7.808, 12.327], [4.553, 0.731, 9.31], [2.168, 8.705, 9.293], [1.512, 4.642, 9.282], [4.184, 5.686, 7.764], [3.03, 8.311, 10.609], [8.884, 2.545, 7.988], [4.571, 6.675, 5.367], [6.017, 2.934, 6.13], [1.333, 4.062, 6.371], [7.338, 0.479, 11.016], [2.321, 7.293, 11.626], [5.913, 4.001, 12.699], [3.448, 9.724, 11.273], [9.097, 10.41, 7.347], [9.607, 5.145, 11.042], [2.568, 8.235, 5.386], [1.724, 1.66, 10.649], [8.727, 3.839, 7.015], [0.228, 9.981, 11.604], [7.112, 1.125, 9.535], [7.56, 3.459, 5.926], [6.757, 4.796, 11.608], [10.188, 4.301, 6.378], [7.903, 1.498, 12.036], [1.618, 2.688, 5.537], [0.97, 7.788, 8.739], [1.404, 6.228, 8.941], [0.284, 1.048, 11.134], [4.386, 8.223, 7.463], [8.378, 4.494, 12.012], [6.209, 0.022, 7.382], [9.823, 0.959, 9.811], [0.701, 8.116, 7.205], [10.209, 9.089, 5.186], [0.057, 4.318, 10.015], [2.692, 2.818, 11.29], [6.171, 10.5, 5.752], [0.667, 1.459, 7.642], [8.639, 6.107, 10.132], [2.268, 3.564, 12.688], [4.271, 7.433, 10.0], [5.818, 1.536, 5.291], [7.659, 10.104, 5.177], [1.819, 3.884, 7.893], [4.148, 8.184, 5.841], [5.887, 1.155, 8.492], [1.2, 8.951, 5.9], [4.926, 4.071, 5.738], [9.696, 1.158, 8.233], [5.078, 9.391, 5.251], [8.428, 7.966, 17.96], [5.989, 1.973, 15.965], [1.77, 10.483, 5.912], [5.759, 2.565, 7.701], [3.047, 7.954, 17.904], [4.998, 2.78, 21.172], [0.997, 9.784, 19.583], [0.868, 6.565, 16.857], [8.128, 9.511, 10.927], [4.276, 9.975, 17.609], [7.664, 8.03, 20.069], [10.296, 1.285, 17.04], [5.0, 6.279, 21.171], [3.854, 1.031, 21.594], [9.436, 3.324, 14.42], [6.297, 8.029, 21.541], [8.052, 9.589, 15.937], [1.0, 6.282, 19.583], [6.248, 9.783, 19.585], [8.088, 0.99, 18.106], [1.045, 4.53, 21.538], [8.774, 2.78, 19.78], [8.776, 6.28, 19.778], [1.995, 6.102, 13.167], [3.008, 5.159, 17.399], [7.564, 2.656, 16.314], [5.882, 5.966, 16.372], [4.455, 6.442, 17.784], [8.831, 6.49, 15.801], [2.798, 0.875, 18.021], [9.104, 4.53, 21.591], [9.604, 6.168, 17.627], [6.245, 2.781, 19.585], [3.856, 8.031, 21.593], [3.749, 5.843, 14.043], [5.481, 8.261, 17.241], [0.994, 2.779, 19.58], [10.249, 2.779, 21.168], [3.853, 4.531, 21.596], [0.47, 9.469, 16.604], [6.295, 4.529, 21.541], [10.252, 9.779, 21.172], [5.511, 0.815, 16.994], [10.249, 6.279, 21.168], [1.048, 1.031, 21.54], [9.066, 2.724, 17.574], [2.413, 4.53, 20.067], [3.526, 9.781, 19.781], [1.812, 8.194, 16.099], [6.248, 6.28, 19.584], [1.577, 7.615, 14.29], [1.768, 2.949, 15.953], [7.914, 4.671, 17.873], [9.106, 1.032, 21.596], [5.0, 9.781, 21.17], [7.663, 1.03, 20.07], [6.506, 7.625, 14.226], [9.184, 9.951, 17.438], [7.142, 7.865, 16.08], [5.296, 3.421, 16.278], [3.523, 2.781, 19.782], [3.527, 6.279, 19.781], [0.861, 2.738, 13.918], [6.296, 1.032, 21.542], [2.412, 1.03, 20.066], [5.673, 5.73, 13.96], [7.347, 4.753, 14.7], [8.775, 9.781, 19.787], [2.414, 8.03, 20.067], [3.116, 9.81, 16.005], [9.106, 8.028, 21.595], [1.047, 8.032, 21.539], [7.662, 4.53, 20.067], [10.432, 4.301, 17.389], [9.319, 5.217, 14.124], [1.662, 0.958, 16.306], [1.495, 4.665, 16.456], [7.276, 8.136, 12.383], [6.781, 4.37, 16.404], [6.435, 6.332, 12.082], [0.861, 5.003, 14.71], [7.4, 2.552, 13.506], [1.359, 0.922, 14.388], [10.427, 2.077, 12.298], [6.118, 1.522, 14.478]]}, "run_times": ["melt and quench of 2 cells with the learned potential PET-MAD, 64 runs (153 atoms): 1,910 to 5,342 s each on 4 vCPUs (AMD EPYC, Intel Xeon).", "r²SCAN relaxation, 128 runs (153 atoms): 105 to 599 s each on 16 vCPUs (AMD EPYC, Intel Xeon).", "HSE06 single point, 3 runs (153 atoms): 315 to 392 s each on 16 vCPUs (AMD EPYC)."]}